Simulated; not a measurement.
{"formula": "Gd3AgO6", "space_group": "P-1", "property": "band gap", "method": {"name": "HSE06, without phonons or spin–orbit coupling", "program": "dft", "known_error": "In our one test on a compound with trivalent Cu, Ag or Au, the mixed-valent AgO, HSE06's gap was a few tenths of an eV narrower than the measured one, though it often overstates other metals' gaps between d levels."}, "notes": ["Whether the gap is direct is judged in the zone of the magnetic cell, which is twice as large as the crystal's primitive cell and folds its bands.", "HSE06 with spin–orbit coupling isn't set up here for magnets.", "The remaining notes are on the crystal's structure and ground state.", "r²SCAN can choose the wrong magnetic order, or give one to a crystal that really has none."], "values": {"band_gap_eV": 2.31, "gap_type": "indirect", "least_direct_gap_eV": 2.55, "band_gap_with_spin_orbit_eV": null}, "structure": {"cell": {"a": 3.647, "b": 5.594, "c": 7.064, "alpha": 90.5, "beta": 102.93, "gamma": 91.21}, "sites": [["Ag", "1a", 0, 0, 0], ["Gd", "1b", 0, 0, 0.5], ["Gd", "2i", 0.3876, 0.4698, 0.234], ["O", "2i", 0.1293, 0.7973, 0.7916], ["O", "2i", 0.1611, 0.3064, 0.8884], ["O", "2i", 0.4802, 0.7435, 0.4754]], "relaxed_in": "r²SCAN", "starting_structure": "a guess, made by putting other elements into another crystal's structure, and relaxing or resizing it with learned potentials"}, "ground_state": {"method": "r²SCAN", "program": "dft", "energy_above_hull_meV_per_atom": 0, "band_gap_eV": 1.19, "magnetic_order": "antiferromagnetic"}, "notes_on_the_results": {"notes": ["In hindsight, the test on AgO probably shows no error of HSE06's."]}, "run_times": {"this_property": ["HSE06 single point with band energies (20 atoms, 24 k-points, bands at 6 k-points, spin-polarised): 29 s on 16 vCPUs (AMD EPYC)."]}}